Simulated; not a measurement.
{"formula": "BiRuSe", "space_group": "P2_1/c", "property": "point defect", "of": {"defect": "P on Se's site"}, "method": {"name": "HSE06 supercell at one k-point, with the atoms held where r²SCAN left them after a search in PBEsol, and corrected for its size", "program": "VASP 6.6.1, with our DFT code for the band gap and the permittivities, and pydefect 0.10.1 for the correction"}, "notes": ["Charges from +1 to −1 were calculated, in a supercell of 48 atoms whose images lie 9.7 Å apart. There, at one mean-value k-point, away from Γ, VASP relaxed nine defect structures with PBEsol, and then, with r²SCAN, the best at each charge that the defect held. A relaxation stops, often at its first step in the second functional, once it is predicted to gain under 4 meV more in the first or 8 meV in the second, and that gain is counted. One that runs out of steps may have up to 50 meV left. The size correction (after Kumagai and Oba) uses a static permittivity of 35 to 39 by axis.", "Only the nearest neighbours are listed, so longer bonds may be left out.", "The remaining notes are on the crystal's structure and ground state.", "Without spin–orbit coupling, the gap in r²SCAN of a compound of Pb, Bi or Po can be far wider than the real one, as it is in PbTe and Bi₂Te₃."], "values": {"host_band_gap_eV": 0.94, "stable_charges": [1, -1], "further_charges_may_be_stable": true, "transition_levels": [{"charges": "+1/-1", "above_valence_band_eV": 0.19, "below_conduction_band_eV": 0.75}]}, "structure": {"cell": {"a": 6.55, "b": 6.444, "c": 6.568, "beta": 113.34}, "sites": [["Bi", "4e", 0.145, 0.1375, 0.3749], ["Ru", "4e", 0.2966, 0.5123, 0.3024], ["Se", "4e", 0.3524, 0.6356, 0.6761]], "relaxed_in": "r²SCAN", "starting_structure": "a calculated one, made by putting other elements into a structure from the Materials Project or the Crystallography Open Database and relaxing it with the learned potential PET-OMat"}, "ground_state": {"method": "r²SCAN", "program": "our DFT code", "energy_above_hull_meV_per_atom": 0, "magnetic_order": "none"}, "notes_on_the_results": {"notes": ["VASP then ran HSE06 on three of the defect's structures and on the perfect cell, with the atoms held. Those are the states that were stable in r²SCAN or might become so, and the hybrid hasn't tested any other charge. The valence-band top is the perfect cell's highest level, moved by r²SCAN's step from its k-point to the true top, and the gap of 0.9 eV is HSE06's by our DFT code. These values leave out spin–orbit coupling, which narrows the ground state's gap by 0.05 eV.", "As the Fermi level rises through the gap, the defect's charge goes from +1 to −1. (+1/−1) lies 0.19 eV above the valence-band top and 0.75 eV below the conduction-band bottom. It takes more than one electron at once, but there the charge 0 lies 0.06 eV higher, so near that a negative U isn't shown.", "Counting from the valence-band top, the study from r²SCAN's energies, in the same gap, has (+1/−1) at 0.32 eV.", "At a charge of −1, it has 3 Ru at 2.36 to 2.39 Å and 1 Bi at 2.76 Å, where Se had 3 Ru at 2.44 to 2.49 Å and 1 Bi at 2.84 Å. At a charge of +1, it has 3 Ru at 2.28 Å, where Se had 3 Ru at 2.44 to 2.49 Å and 1 Bi at 2.84 Å (of which 1 Bi is now 3.32 Å away), and lies 0.4 Å off the site."], "on_the_method": {"known_error": "Only two deep acceptors' levels were checked, which were 0.06 and 0.13 eV deeper than measured."}}, "run_times": {"this_property": ["Our DFT code, r²SCAN single point (12 atoms, 40 k-points): 11 s on 4 vCPUs (AMD EPYC).", "Our DFT code, HSE06 single point with band energies (12 atoms, 64 k-points, bands at 6 k-points): 3.3 min on 16 vCPUs (AMD EPYC).", "Our DFT code, HSE06 single point (12 atoms, 64 k-points): 2.4 min on 16 vCPUs (AMD EPYC).", "Our DFT code, r²SCAN single point with band energies (12 atoms, 80 k-points, bands at 4 k-points): 16 s on 4 vCPUs (AMD EPYC).", "Our DFT code, r²SCAN DFPT Γ-point phonons, permittivity and Born charges with their ground state (12 atoms, 150 k-points, further k-points of its own for the field's response): 4.4 min on 16 vCPUs (AMD EPYC).", "pydefect, finite-size charge corrections, 10 runs: 2 to 3 s each on 4 vCPUs (AMD EPYC), summing to 23 s.", "Its runs, timed or not, include those on the perfect crystal, and the semilocal search for the defect's structures."]}}